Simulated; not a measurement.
{"formula": "Sc3Ni2In3", "space_group": "P-62m", "property": "orbital make-up of the electronic states", "method": {"name": "r²SCAN, with Löwdin's projections of the states", "program": "our DFT code", "known_error": "In our tests on 61 crystals, our DFT code and VASP agreed within 0.05 eV on a centre and 1 point on a share nine times in ten, but another choice of orbitals often changes a share by 10 to 60% of itself, and typically moves a centre by 0.1 eV, or by 0.3 for an early metal's d and 0.7 for a metal's p."}, "notes": ["Our DFT code projects the states on free atoms' orbitals, made orthogonal by Löwdin's method, and our own script averages over energy, so counts and shares are approximate.", "A shell's centre is the mean energy of the middle 80% of its filled states, over all its element's atoms, and its marks are the means around their 10% and 90% points. Its count includes its share of the bonds, so a formally empty shell has one too.", "Energies are from the Fermi level, and states are counted down to −12 eV, or −17 for Sc 3d, In 5s and In 5p. A shell may have gaps between its marks, so its centre is a mean and needn't be a level. Weight in a distant band can pull a mark far out, and the centre too.", "Densities of states are of both spins, and are converged to about 5%, except beside narrow peaks and in dips. Those at the Fermi level are averaged over about 0.1 eV, so beside a steep edge they take in its tail.", "The rest of the states lies in shells that aren't named, such as most elements' outer s, or in no orbital, as between the atoms. Most metals' empty p shells aren't projected on, so their neighbours' counts and shares take in part of that weight.", "The d shell of Sc is wide enough to take in part of the neighbours' states, so its weight in the filled states and at the Fermi level can be too high.", "These states are calculated without spin–orbit coupling, which would split In 5p."], "values": {"filled_shells": {"Sc 3d": {"electrons_per_atom": 1.9, "centre_eV": -1.86, "lower_mark_eV": -4.6, "upper_mark_eV": -0.3}, "Ni 3d": {"electrons_per_atom": 8.9, "centre_eV": -1.91, "lower_mark_eV": -2.6, "upper_mark_eV": -1.1}, "In 5s": {"electrons_per_atom": 1.2, "centre_eV": -5.99, "lower_mark_eV": -8.3, "upper_mark_eV": -2.4}, "In 5p": {"electrons_per_atom": 2.4, "centre_eV": -2.71, "lower_mark_eV": -6.3, "upper_mark_eV": -0.5}}, "states_at_the_fermi_level_per_eV_per_atom": 0.55, "mean_states_per_eV_per_atom_in_ranges_from_the_fermi_level": {"−1.5 to 0 eV": 0.74, "−0.3 to 0 eV": 0.57, "0 to 0.3 eV": 0.59, "0 to 1.5 eV": 0.6}, "shares_at_the_fermi_level_percent": {"Sc 3d": 48, "In 5p": 25, "Ni 3d": 12, "In 5s": 2, "the rest": 13}, "states_at_the_fermi_level_per_eV_per_atom_of_its_element": {"Sc 3d": 0.7, "Ni 3d": 0.27, "In 5s": 0.026, "In 5p": 0.37}}, "structure": {"cell": {"a": 7.23, "c": 3.349}, "sites": [["Sc", "3f", 0.4204, 0, 0], ["Ni", "2d", "1/3", "2/3", 0.5], ["In", "3g", 0.7585, 0, 0.5]], "relaxed_in": "r²SCAN", "starting_structure": "a calculated one from the Alexandria database"}, "ground_state": {"method": "r²SCAN", "program": "our DFT code", "energy_above_hull_meV_per_atom": 20, "magnetic_order": "none"}, "notes_on_the_results": {"notes": ["Within 1.5 eV of the Fermi level the density of states, per eV and atom and averaged over about 0.1 eV, is highest (0.99) at −1.10 eV. It stays above half of that from −2.98 to +0.38 eV, which reaches beyond those 1.5 eV. Within 1.5 eV of the Fermi level it is lowest (0.46) at +0.50 eV."]}, "run_times": {"this_property": ["Our DFT code, r²SCAN single point with density of states (8 atoms, 396 k-points, 2,420-point k-mesh for the density of states): 81 s on 4 vCPUs (AMD EPYC)."]}}